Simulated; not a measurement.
{"material": "amorphous Zr₇₆P₁₄Si₁₀", "family": "amorphous metals", "design": {"base": "Zr", "second": "Si", "second_percent": 10, "third": "P", "third_percent": 14, "fourth": null, "fourth_percent": 0}, "nominal_atomic_percent": {"P": 14.0, "Si": 10.0, "Zr": 76.0}, "method": "One cell of this glass, which learned potentials quenched from the melt and DFT then relaxed. One cell's values scatter about the glass's. So fast a quench leaves more disorder than a real glass has, and the composition may really crystallise or unmix. VASP then calculated the cells in r²SCAN at one k-point, without spin. A cell counts as relaxed if no force is over 0.15 eV/Å. For the moduli, our DFT code relaxed the atoms of this cell further, to a tolerance of 0.01 eV/Å, in r²SCAN at one k-point, at VASP's volume and with spin treated as in VASP. No atom moved by more than 0.02 Å. Our DFT code then relaxed the atoms again under each of six strains, at ±1%. A cell gives no moduli if an atom then moves by over 0.15 Å. One k-point is coarse for a metal, so a finer mesh could move the moduli either way. The moduli are Voigt's averages, an upper bound. Neighbours are counted within the mean of their solid-angle shells (but within 0.4 Å of the sum of their covalent radii for a pair of B or P with B, Si, P or Ge), and their means are over the atoms. The mean bond length averages each kind of bond's median. The formation energy is from the elements' crystals and molecules, whose runs had their own cutoff and k-meshes, with no correction.", "check_against_measurements": {"summary": "Against measurements on amorphous metals, this method's mean error, and its root-mean-square error in a change, were: density 3% high and 9% (31 cases); Young's modulus 9% low and 17% (58 cases, and 2 with no value). Over amorphous materials of all sorts, they were 1% high and 2% for 50 bond lengths, and 1% high and 13% for 53 coordination numbers. No formation energy or thermal conductivity was compared. Magnetisations were compared almost only for alloys rich in Fe, Co and Ni. The spins start parallel, so a dilute alloy can keep a moment here and really be no ferromagnet, as Co₄₅Y₅₅ did, with 0.12 T. Moduli for which DFT relaxed the atoms under strain, as here, weren't compared with measurements. In those that were, a learned potential proposed how the atoms shift, which relaxes them less fully, and so gives stiffer values. So this record's method is probably further below measured moduli, on average, than that comparison shows.", "properties": {"density": {"bar": "missed, with an error in a change of 9%, against a bar of 5.5% and 80% for predicting no change", "least_change_taken_as_resolved": "10%"}, "Young's modulus": {"bar": "unchecked", "least_change_taken_as_resolved": "22%"}}}, "atoms_in_the_cell": {"P": 14, "Si": 10, "Zr": 76}, "density_g_per_cm3": 6.152, "youngs_modulus_gpa": 94.204, "mean_coordination": 11.9, "mean_bond_length_angstrom": 3.076, "formation_energy_ev_per_atom": -0.561, "bulk_modulus_gpa": 110.564, "shear_modulus_gpa": 34.685, "failures": [], "structure_from_the_learned_potential": {"cubic_cell_side_angstrom": 12.736, "positions_angstrom": {"P": [[9.607, 3.749, 10.372], [11.673, 10.979, 5.838], [9.594, 1.292, 2.411], [6.486, 4.03, 4.225], [0.611, 6.269, 7.729], [0.921, 10.351, 8.18], [12.403, 2.465, 0.314], [4.846, 9.628, 11.866], [7.762, 2.392, 7.445], [10.302, 5.158, 3.633], [5.999, 0.047, 2.12], [0.883, 3.906, 4.647], [6.821, 4.25, 0.209], [0.784, 8.098, 1.851]], "Si": [[1.421, 5.962, 9.883], [10.467, 12.707, 8.951], [4.663, 8.55, 2.844], [3.359, 2.378, 0.118], [4.14, 12.261, 5.988], [4.685, 6.771, 7.082], [11.773, 2.294, 5.64], [1.364, 1.335, 9.479], [10.05, 7.344, 6.965], [8.262, 7.849, 0.972]], "Zr": [[3.738, 1.32, 2.587], [7.359, 9.02, 11.378], [7.261, 2.33, 2.367], [9.183, 2.746, 0.073], [3.5, 4.837, 8.663], [0.747, 3.486, 7.737], [1.326, 12.058, 2.374], [2.968, 6.385, 1.832], [2.184, 8.574, 4.046], [1.6, 11.081, 5.534], [2.508, 10.255, 10.762], [10.228, 7.63, 4.207], [9.675, 10.119, 1.585], [12.149, 9.826, 3.396], [10.909, 7.22, 1.541], [11.33, 0.036, 0.837], [5.225, 6.356, 4.303], [5.992, 1.369, 4.97], [9.374, 9.874, 5.596], [11.603, 1.917, 10.595], [3.425, 7.453, 11.02], [2.31, 6.043, 5.756], [1.41, 3.655, 11.227], [12.614, 9.949, 0.127], [9.131, 0.126, 6.567], [1.42, 0.6, 12.205], [7.105, 7.991, 6.756], [8.175, 12.104, 3.571], [3.336, 1.938, 7.258], [5.688, 7.064, 0.647], [3.039, 11.901, 8.459], [0.105, 8.402, 9.834], [8.871, 8.005, 9.252], [6.615, 10.992, 5.968], [12.607, 8.379, 6.258], [3.975, 1.784, 10.253], [8.078, 5.394, 2.281], [2.565, 8.24, 8.085], [7.29, 8.552, 3.607], [10.488, 8.138, 11.665], [11.54, 3.046, 2.889], [6.747, 3.53, 10.017], [1.562, 1.329, 4.801], [4.38, 4.68, 11.753], [12.651, 11.654, 10.253], [0.696, 6.725, 12.374], [5.222, 9.488, 8.982], [5.982, 11.892, 10.755], [2.915, 9.374, 0.977], [4.311, 11.22, 3.47], [11.265, 4.732, 12.525], [11.392, 5.543, 9.458], [8.242, 5.814, 5.3], [5.935, 0.571, 8.023], [6.02, 6.445, 9.539], [1.635, 3.502, 1.894], [9.035, 2.856, 4.864], [3.623, 3.663, 4.688], [8.026, 10.967, 8.71], [8.152, 12.637, 0.427], [9.858, 11.146, 11.208], [10.413, 2.715, 7.906], [5.952, 1.79, 12.537], [6.397, 10.218, 1.273], [4.853, 4.095, 1.988], [8.389, 1.162, 10.025], [0.174, 6.122, 3.405], [8.61, 5.139, 8.179], [4.374, 9.208, 5.806], [12.624, 0.3, 7.365], [11.339, 0.09, 4.128], [11.462, 5.128, 6.043], [4.105, 12.106, 0.257], [10.875, 10.102, 8.234], [5.921, 4.265, 6.836], [8.42, 5.89, 11.596]]}}, "structure_relaxed_by_dft": {"cubic_cell_side_angstrom": 12.732, "positions_angstrom": {"P": [[9.617, 3.733, 10.445], [11.704, 10.969, 5.83], [9.563, 1.35, 2.447], [6.548, 4.062, 4.255], [0.558, 6.259, 7.703], [0.927, 10.366, 8.118], [12.562, 2.361, 0.343], [4.836, 9.661, 11.831], [7.734, 2.386, 7.433], [10.351, 5.093, 3.501], [6.03, 0.003, 2.129], [0.886, 3.897, 4.661], [6.793, 4.204, 0.227], [0.753, 8.163, 1.788]], "Si": [[1.465, 5.989, 9.892], [10.408, 12.718, 8.917], [4.685, 8.563, 2.845], [3.305, 2.271, 0.182], [4.088, 12.458, 5.868], [4.697, 6.839, 7.081], [11.749, 2.302, 5.667], [1.32, 1.333, 9.482], [10.124, 7.339, 6.993], [8.237, 7.824, 0.95]], "Zr": [[3.812, 1.354, 2.729], [7.32, 8.968, 11.313], [7.197, 2.333, 2.378], [9.106, 2.742, 0.113], [3.533, 4.893, 8.668], [0.653, 3.499, 7.833], [1.214, 12.364, 2.398], [2.965, 6.378, 1.823], [2.185, 8.561, 4.019], [1.594, 11.096, 5.426], [2.483, 10.238, 10.675], [10.331, 7.568, 4.207], [9.669, 10.107, 1.545], [12.15, 9.892, 3.349], [10.912, 7.258, 1.492], [11.27, 0.056, 0.83], [5.256, 6.366, 4.342], [6.107, 1.423, 5.044], [9.401, 9.863, 5.518], [11.583, 1.896, 10.627], [3.479, 7.474, 10.999], [2.302, 5.951, 5.78], [1.416, 3.627, 11.24], [12.636, 10.027, 0.078], [9.036, 0.158, 6.54], [1.411, 0.361, 12.102], [7.132, 8.005, 6.754], [8.214, 12.045, 3.53], [3.294, 2.065, 7.397], [5.68, 7.029, 0.66], [3.016, 11.969, 8.38], [0.033, 8.449, 9.745], [8.869, 7.977, 9.264], [6.568, 10.978, 6.064], [12.664, 8.401, 6.214], [3.954, 1.67, 10.327], [8.051, 5.387, 2.298], [2.526, 8.174, 8.077], [7.333, 8.547, 3.578], [10.518, 8.087, 11.626], [11.672, 2.942, 2.927], [6.708, 3.467, 10.02], [1.584, 1.322, 4.939], [4.339, 4.655, 11.779], [12.604, 11.651, 10.15], [0.676, 6.743, 12.33], [5.209, 9.464, 8.897], [5.991, 11.915, 10.724], [2.933, 9.362, 0.931], [4.263, 11.234, 3.429], [11.259, 4.635, 12.679], [11.46, 5.489, 9.612], [8.299, 5.822, 5.306], [5.873, 0.573, 7.999], [6.019, 6.439, 9.559], [1.714, 3.517, 2.0], [9.069, 2.851, 4.797], [3.717, 3.593, 4.783], [8.004, 10.985, 8.722], [8.133, 12.659, 0.378], [9.837, 11.11, 11.183], [10.391, 2.766, 7.917], [5.895, 1.749, 12.575], [6.432, 10.192, 1.236], [4.834, 4.107, 2.008], [8.37, 1.189, 10.023], [0.204, 6.138, 3.366], [8.625, 5.124, 8.249], [4.354, 9.192, 5.753], [12.584, 0.312, 7.356], [11.297, 0.104, 4.127], [11.48, 5.121, 6.002], [4.11, 12.09, 0.31], [10.818, 10.128, 8.163], [5.966, 4.327, 6.868], [8.385, 5.863, 11.607]]}}, "run_times": ["tight r²SCAN relaxation in our DFT code, 6 runs (100 atoms): 23 to 74 s each on 16 vCPUs (AMD EPYC, Intel Xeon).", "r²SCAN relaxations in our DFT code at a strain of each sign, 15 runs (100 atoms): 45 to 133 s each on 16 vCPUs (AMD EPYC, Intel Xeon)."]}